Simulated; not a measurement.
{"formula": "Li2Mg(SeO3)2", "space_group": "P-3", "property": "relaxed structure and formation energy", "method": {"name": "r²SCAN+rVV10", "program": "dft", "known_error": "On layered crystals in our tests, it missed measured formation enthalpies by 0.08 eV per atom and volumes by 1.9% on average. Its competing phases and elements may have used any of our builds. Put on one zero, their energies agreed within 0.13 meV per atom in nine of ten, but about one magnetic run in fifty ended in another state."}, "notes": ["A learned potential took the relaxation's first steps, and DFT finished it. No distortion of lower symmetry was looked for, except any that an order of spins or orbitals brings, so the crystal may be unstable against one.", "The hull is built from a list of measured and predicted phases of these elements, in the same method. Most of those were relaxed by a learned potential and then loosely by DFT, which in a few left the potential's cell as it was.", "The formation energy is relative to bcc Li, hcp Mg, trigonal Se and O₂ molecules.", "Our list of phases has no other structure of this formula, so none was compared.", "The gap in r²SCAN+rVV10 is typically 20 to 30% too narrow, by our tests."], "structure": {"cell": {"a": 5.081, "c": 6.224}, "sites": [["Li", "2d", "1/3", "2/3", 0.1297], ["Mg", "1a", 0, 0, 0], ["Se", "2d", "1/3", "2/3", 0.6847], ["O", "6g", 0.047, 0.3589, 0.8089]], "relaxed_in": "r²SCAN+rVV10", "before_relaxation": {"source": "a calculated one from the Alexandria database", "space_group": "P-3", "cell": {"a": 5.184, "c": 6.818}, "sites": [["Li", "2d", "1/3", "2/3", 0.1236], ["Mg", "1a", 0, 0, 0], ["Se", "2d", "1/3", "2/3", 0.7089], ["O", "6g", 0.0479, 0.3582, 0.8222]]}}, "values": {"formation_energy_eV_per_atom": -1.744, "energy_above_hull_meV_per_atom": 30, "cohesive_energy_eV_per_atom": 4.25, "band_gap_eV": 4.33, "gap_is_direct": false, "least_direct_gap_eV": 4.72, "density_g_per_cm3": 3.49, "volume_Å3_per_atom": 12.65, "magnetic_order": "none", "dimensions_of_bonding": 2, "is_polar": false, "nearest_neighbours_Å": {"Se–O": 1.7, "Li–O": 1.91, "Mg–O": 2.09}, "neighbours": {"Li": "6 O (3 at 1.91 and 3 at 2.50 Å) [LiO₆ octahedron, uneven bonds, angles 63 to 116°]", "Mg": "6 O at 2.09 Å [MgO₆ octahedron]", "Se": "3 O at 1.70 Å [SeO₃ trigonal pyramid]", "O": "1 Se at 1.70 Å, 2 Li at 1.91 and 2.50 Å and 1 Mg at 2.09 Å"}, "shortest_distances_of_other_pairs_Å": {"Li–Se": 2.77, "Li–Mg": 3.04, "Li–Li": 3.35}, "lowest_mixture_of_other_formulas": [{"formula": "Li2SeO3", "space_group": "C2/c", "share_of_atoms": 0.545, "formation_energy_eV_per_atom": -1.726, "structure_is_by_analogy": true}, {"formula": "MgSeO3", "space_group": "C2/c", "share_of_atoms": 0.455, "formation_energy_eV_per_atom": -1.832, "structure_is_by_analogy": true}], "energy_above_that_mixture_meV_per_atom": 30}, "notes_on_the_results": {"notes": ["Through its 6 O, Li shares a face with 1 Se, edges with 3 Li and 3 Mg, and corners with 3 Se. Through its 6 O, Mg shares edges with 6 Li, and corners with 6 Se. Through its 3 O, Se shares a face with 1 Li, and corners with 3 Li and 3 Mg.", "The strongest bonds, judged by their lengths, form layers, and the shortest contact between those is Li–Se at 3.45 Å.", "No moments survive from a start with parallel spins.", "The band gap is indirect, from A to a point near k = (0.33, 0.33, 0.25). The least direct gap lies at a point near k = (0.27, 0.27, 0.27). Here k is in the reciprocal axes of the conventional cell."]}, "run_times": {"relaxation_and_ground_state": ["The learned potential PET-MAD, first guess at the structure, which DFT may not use (11 atoms): 16 s on 4 vCPUs (Intel Xeon).", "r²SCAN+rVV10 single point (11 atoms, 81 k-points, spin-polarised): 7 s on 4 vCPUs (Intel Xeon).", "r²SCAN+rVV10 relaxation, 2 runs (11 atoms): 4 s (288 k-points, 2 steps) and 12 s (81 k-points, 9 steps) on 16 vCPUs (Intel Xeon).", "r²SCAN+rVV10 single point with band energies (11 atoms, 81 k-points, bands at 89 k-points): 6 s on 16 vCPUs (Intel Xeon).", "r²SCAN+rVV10 single point with band energies, 2 runs (11 atoms, 81 k-points): 5 s (bands at 14 k-points) and 8 s (bands at 33 k-points) on 4 vCPUs (Intel Xeon).", "Together these used 8.3 vCPU-minutes."]}}